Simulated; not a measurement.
{"formula": "Sc4CoNi2", "space_group": "R-3m", "property": "plasma frequency and Fermi velocity", "method": {"name": "r²SCAN", "program": "The DFT code and BoltzTraP2 26.3.1", "known_error": "In our tests on 28 metals, its plasma frequencies missed the measured ones by 13% in the median and were mostly too high, most of all in the magnets Fe and FeSn, at 1.7 and 2.6 times the measured."}, "notes": ["BoltzTraP2 interpolated the bands from 241 irreducible k-points. The sums over the Fermi surface are at 300 K, without spin–orbit coupling. The plasma frequency is Drude's, unscreened. All electrons are taken to have one mean free path λ, which isn't calculated. Correlations that make electrons heavier are left out.", "These are the figures of the magnetic order that is given, and can change much with that order.", "The remaining notes are on the crystal's structure and ground state.", "r²SCAN puts the magnetic metals Cr, Fe and Co too low in energy beside many of their compounds, so one that has been made can seem unstable, most of all where that element is among its competing phases.", "A non-collinear magnetic order, of which none was calculated, may be lower.", "r²SCAN can give a metal moments that are too large, or that the real one lacks, and can choose the wrong order."], "structure": {"cell": {"a": 4.41, "c": 21.684}, "sites": [["Sc", "6c", 0, 0, 0.1247], ["Sc", "6c", 0, 0, 0.3763], ["Co", "3a", 0, 0, 0], ["Ni", "6c", 0, 0, 0.254]], "relaxed_in": "r²SCAN", "starting_structure": "a calculated one from the Alexandria database"}, "values": {"plasma_frequency_eV": 3.42, "rms_fermi_velocity_1e5_m_per_s": 4.01, "resistivity_times_mean_free_path_1e-16_ohm_m2": 17.5, "lowest_plasma_frequency_eV": 3.28, "highest_plasma_frequency_eV": 3.49, "resistivity_times_mean_free_path_along_best_axis_1e-16_ohm_m2": 16.8, "resistivity_times_mean_free_path_along_worst_axis_1e-16_ohm_m2": 19.3}, "ground_state": {"method": "r²SCAN", "program": "dft", "energy_above_hull_meV_per_atom": 55, "magnetic_order": "antiferromagnetic"}, "notes_on_the_results": {"notes": ["The plasma frequency is 3.49 eV in the ab plane and 3.28 along c, with a root mean square of 3.42. On their own k-mesh, these sums have 0.49 states per eV and atom at the Fermi level.", "The resistivity times λ is 16.8 × 10⁻¹⁶ Ω m² in the ab plane and 19.3 along c, with a harmonic mean of 17.5."]}, "run_times": {"this_property": ["r²SCAN single point with band energies, 3 runs (14 atoms, 432 k-points, spin-polarised): from 54 s (bands at 100 k-points) to 92 s (bands at 241 k-points) on 16 vCPUs (AMD EPYC), summing to 3.5 min.", "BoltzTraP2, band interpolation and Boltzmann transport, 2 runs (14 atoms, 14 bands): 3 s (100 irreducible k-points) and 4 s (241 irreducible k-points) on 4 vCPUs (AMD EPYC).", "Together these used 57 vCPU-minutes."]}}